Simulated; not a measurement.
{"series": "on bare Co(0001): Ti(NMe₂)₄ loses one NMe₂ after another, the first as it arrives from the gas", "what_changes": "the number of ligands already lost", "about": "These values are gathered from the members' own records, and the series may have further members that aren't given here. A pair of members is compared in the methods that have both. The methods disagree on it if two put it in opposite orders, each by more than any stated margin, and it's otherwise too close to tell if one is within that margin. Signs are counted likewise. A percentage is null where the mean size is within the margin. Agreement between methods doesn't show that they're right.", "quantities": [{"quantity": "the barrier from the lowest earlier minimum on the surface to the saddle, in eV", "methods_and_checks": [{"for": ["0"], "about": "Plane-wave PAW DFT on slabs in the DFT code, with no zero-point terms. A learned potential proposed the structures, r²SCAN+rVV10 converged them, and any other method is a single point on those. This sort of step missed our check against measurements. Against 10 barriers from the gas to the dissociation of H₂, CH₄ and NH₃ on elemental metals, derived from experiments, r²SCAN+rVV10 was off by 0.34 eV on average (55% of their mean size), and too low in 9. Of 24 differences over 0.3 eV between those cases, r²SCAN+rVV10 had the right sign in 24, and was off by 0.26 eV (35%) on average. Most of the references are for a rigid face, where ours relaxes. That of H₂ on Ru is on the way in from the gas, where ours is a later saddle. No precursor was checked. The methods' agreement is therefore also counted without them."}, {"for": ["1"], "about": "Plane-wave PAW DFT on slabs in the DFT code, with no zero-point terms. A learned potential proposed the structures, r²SCAN+rVV10 converged them, and any other method is a single point on those. This sort of step hasn't been checked against measurements. Where 17 of our saddles' energies from the gas were set against experiments, mostly for small molecules on silicon and metals, r²SCAN+rVV10 was off by 0.38 eV on average (70% of their mean size), and too low in 16. On the same structures the error was 0.30 eV (55%) in rev-vdW-DF2, 0.28 eV (51%) in RPBE. The methods' agreement is therefore also counted without them."}], "members": [{"member": "0", "note": "Its own record lists a doubt.", "r²SCAN+rVV10": 0.52, "rev-vdW-DF2": 0.47, "RPBE": 0.27}, {"member": "1", "note": "Its own record lists a doubt.", "r²SCAN+rVV10": 1.09, "rev-vdW-DF2": 1.01, "RPBE": 1.28}], "agreement": {"margin": 0.03, "rev-vdW-DF2 against r²SCAN+rVV10": {"on_each_member's_sign": {"agree": 2, "disagree": 0}, "on_each_pair's_order": {"agree": 1, "disagree": 0}, "mean_difference": -0.065, "mean_absolute_difference_as_percent_of_the_mean_size": 8.1, "mean_absolute_difference_in_changes_between_members_as_percent_of_their_mean_size": 5.3}, "RPBE against r²SCAN+rVV10": {"on_each_member's_sign": {"agree": 2, "disagree": 0}, "on_each_pair's_order": {"agree": 1, "disagree": 0}, "mean_difference": -0.03, "mean_absolute_difference_as_percent_of_the_mean_size": 27.3, "mean_absolute_difference_in_changes_between_members_as_percent_of_their_mean_size": 77.2}}}, {"quantity": "the largest rise on the whole way from the reactants to the products, any desorption included, in eV", "methods_and_checks": [{"for": ["0"], "about": "Plane-wave PAW DFT on slabs in the DFT code, with no zero-point terms. A learned potential proposed the structures, r²SCAN+rVV10 converged them, and any other method is a single point on those. This sort of step missed our check against measurements. Against 10 barriers from the gas to the dissociation of H₂, CH₄ and NH₃ on elemental metals, derived from experiments, r²SCAN+rVV10 was off by 0.34 eV on average (55% of their mean size), and too low in 9. Of 24 differences over 0.3 eV between those cases, r²SCAN+rVV10 had the right sign in 24, and was off by 0.26 eV (35%) on average. Most of the references are for a rigid face, where ours relaxes. That of H₂ on Ru is on the way in from the gas, where ours is a later saddle. No precursor was checked. The methods' agreement is therefore also counted without them."}, {"for": ["1"], "about": "Plane-wave PAW DFT on slabs in the DFT code, with no zero-point terms. A learned potential proposed the structures, r²SCAN+rVV10 converged them, and any other method is a single point on those. This sort of step hasn't been checked against measurements. Where 17 of our saddles' energies from the gas were set against experiments, mostly for small molecules on silicon and metals, r²SCAN+rVV10 was off by 0.38 eV on average (70% of their mean size), and too low in 16. On the same structures the error was 0.30 eV (55%) in rev-vdW-DF2, 0.28 eV (51%) in RPBE. The methods' agreement is therefore also counted without them."}], "members": [{"member": "0", "note": "Its own record lists a doubt.", "r²SCAN+rVV10": 0.52, "rev-vdW-DF2": 0.47, "RPBE": 1.73}, {"member": "1", "note": "Its own record lists a doubt.", "r²SCAN+rVV10": 1.09, "rev-vdW-DF2": 1.01, "RPBE": 1.28}], "agreement": {"margin": 0.03, "rev-vdW-DF2 against r²SCAN+rVV10": {"on_each_member's_sign": {"agree": 2, "disagree": 0}, "on_each_pair's_order": {"agree": 1, "disagree": 0}, "mean_difference": -0.065, "mean_absolute_difference_as_percent_of_the_mean_size": 8.1, "mean_absolute_difference_in_changes_between_members_as_percent_of_their_mean_size": 5.3}, "RPBE against r²SCAN+rVV10": {"on_each_member's_sign": {"agree": 2, "disagree": 0}, "on_each_pair's_order": {"agree": 0, "disagree": 1}, "mean_difference": 0.7, "mean_absolute_difference_as_percent_of_the_mean_size": 87.0, "mean_absolute_difference_in_changes_between_members_as_percent_of_their_mean_size": 178.9}}}, {"quantity": "the reaction energy, in eV", "methods_and_checks": [{"for": ["0"], "about": "Plane-wave PAW DFT on slabs in the DFT code, with no zero-point terms. A learned potential proposed the structures, r²SCAN+rVV10 converged them, and any other method is a single point on those. This sort of step missed our check against measurements. Against 10 barriers from the gas to the dissociation of H₂, CH₄ and NH₃ on elemental metals, derived from experiments, r²SCAN+rVV10 was off by 0.34 eV on average (55% of their mean size), and too low in 9. Of 24 differences over 0.3 eV between those cases, r²SCAN+rVV10 had the right sign in 24, and was off by 0.26 eV (35%) on average. Most of the references are for a rigid face, where ours relaxes. That of H₂ on Ru is on the way in from the gas, where ours is a later saddle. No precursor was checked. The methods' agreement is therefore also counted without them."}, {"for": ["1"], "about": "Plane-wave PAW DFT on slabs in the DFT code, with no zero-point terms. A learned potential proposed the structures, r²SCAN+rVV10 converged them, and any other method is a single point on those. This sort of step hasn't been checked against measurements. Where 17 of our saddles' energies from the gas were set against experiments, mostly for small molecules on silicon and metals, r²SCAN+rVV10 was off by 0.38 eV on average (70% of their mean size), and too low in 16. On the same structures the error was 0.30 eV (55%) in rev-vdW-DF2, 0.28 eV (51%) in RPBE. The methods' agreement is therefore also counted without them."}], "members": [{"member": "0", "note": "Its own record lists a doubt.", "r²SCAN+rVV10": -2.31, "rev-vdW-DF2": -1.83, "RPBE": 1.24}, {"member": "1", "note": "Its own record lists a doubt.", "r²SCAN+rVV10": 0.7, "rev-vdW-DF2": 0.62, "RPBE": 0.98}], "agreement": {"margin": 0.03, "rev-vdW-DF2 against r²SCAN+rVV10": {"on_each_member's_sign": {"agree": 2, "disagree": 0}, "on_each_pair's_order": {"agree": 1, "disagree": 0}, "mean_difference": 0.2, "mean_absolute_difference_as_percent_of_the_mean_size": 18.6, "mean_absolute_difference_in_changes_between_members_as_percent_of_their_mean_size": 18.6}, "RPBE against r²SCAN+rVV10": {"on_each_member's_sign": {"agree": 1, "disagree": 1}, "on_each_pair's_order": {"agree": 0, "disagree": 1}, "mean_difference": 1.92, "mean_absolute_difference_as_percent_of_the_mean_size": 127.2, "mean_absolute_difference_in_changes_between_members_as_percent_of_their_mean_size": 108.6}}}]}